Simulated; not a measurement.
{"formula": "Mg5(BO3)3F", "space_group": "Pnma", "property": "dielectric response", "method": {"name": "r²SCAN perturbation theory, at 0 K", "program": "dft", "known_error": "In our tests against measurements, in r²SCAN, electronic permittivities of main-group and closed-shell compounds were typically 4% too high (65 crystals), and static ones under 20 were 4% off (85, mostly measured at room temperature)."}, "notes": ["The indices and the reflectance, at normal incidence, hold well below the gap and above the vibrations, and the polarisability is by Clausius and Mossotti's relation. A single permittivity is a mean over directions, and the single index and the reflectance follow from the mean electronic permittivity. The principal indices are listed lowest first, and the birefringence is their spread.", "Tensors have x along a and y in the plane of a and b, and a Born tensor is that of the atom at its site's listed position, with a row for each direction of the field. An element's sites are numbered in the structure's order.", "The listed frequencies are harmonic, at Γ and transverse, with each degenerate set given once. Stability away from Γ wasn't calculated.", "The remaining notes are on the crystal's structure and ground state.", "The gap in r²SCAN is typically 20 to 30% too narrow, by our tests."], "values": {"static_permittivity": 6.88, "electronic_permittivity": 2.66, "ionic_permittivity": 4.22, "refractive_index": 1.63, "principal_refractive_indices": [1.617, 1.629, 1.649], "birefringence": 0.032, "reflectance_below_the_gap": 0.058, "electronic_polarisability_Å3_per_formula_unit": 14.3, "static_permittivity_tensor": [[6.99, 0, 0], [0, 6.46, 0], [0, 0, 7.2]], "electronic_permittivity_tensor": [[2.61, 0, 0], [0, 2.65, 0], [0, 0, 2.72]], "born_charges_e": [{"site": "Mg1", "mean": 2.07, "tensor": [[2.12, 0, 0.08], [0, 2.04, 0], [-0.06, 0, 2.03]]}, {"site": "Mg2", "mean": 2.12, "tensor": [[2.19, 0.05, 0.02], [0.08, 2.1, -0.02], [-0.03, 0.04, 2.07]]}, {"site": "Mg3", "mean": 2.03, "tensor": [[1.87, 0.21, 0.04], [0.21, 2.0, 0.09], [0.02, -0.06, 2.2]]}, {"site": "B1", "mean": 2.05, "tensor": [[1.01, 0, 0.35], [0, 2.56, 0], [0.36, 0, 2.57]]}, {"site": "B2", "mean": 2.09, "tensor": [[2.07, -0.48, 0.26], [-0.45, 1.67, 0.4], [0.25, 0.35, 2.53]]}, {"site": "O1", "mean": -1.7, "tensor": [[-1.29, 0, -0.24], [0, -1.44, 0], [-0.15, 0, -2.38]]}, {"site": "O2", "mean": -1.69, "tensor": [[-1.7, -0.34, 0.21], [-0.46, -1.74, 0.24], [0.23, 0.18, -1.63]]}, {"site": "O3", "mean": -1.77, "tensor": [[-1.4, -0.14, -0.12], [-0.14, -1.49, -0.2], [-0.09, -0.15, -2.41]]}, {"site": "O4", "mean": -1.7, "tensor": [[-2.0, 0.28, -0.29], [0.19, -1.46, 0.15], [-0.29, 0.16, -1.65]]}, {"site": "O5", "mean": -1.69, "tensor": [[-1.32, -0.08, -0.09], [-0.06, -2.09, -0.28], [-0.07, -0.26, -1.66]]}, {"site": "F", "mean": -1.17, "tensor": [[-1.25, 0, -0.1], [0, -1.16, 0], [-0.1, 0, -1.11]]}], "infrared_active_frequencies_cm-1": [115, 158, 170, 188, 196, 196, 213, 225, 231, 242, 243, 245, 251, 258, 262, 275, 279, 287, 295, 307, 312, 319, 321, 330, 333, 348, 349, 353, 357, 358, 367, 369, 372, 373, 379, 388, 396, 398, 409, 417, 420, 423, 428, 444, 452, 455, 467, 470, 477, 486, 495, 501, 592, 594, 604, 607, 675, 677, 678, 692, 697, 723, 727, 746, 772, 790, 905, 906, 906, 937, 938, 1178, 1217, 1258, 1275, 1278, 1280, 1287, 1310, 1326], "permittivity_that_each_adds": [0.01, 0.07, 0.04, 0.0, 0.05, 0.0, 0.02, 0.11, 0.0, 0.0, 0.03, 0.01, 0.0, 0.05, 0.01, 0.17, 0.01, 0.0, 0.15, 0.02, 0.14, 0.17, 0.04, 0.52, 0.0, 0.0, 0.01, 0.01, 0.15, 0.0, 0.31, 0.15, 0.01, 0.03, 0.0, 0.08, 0.13, 0.15, 0.11, 0.16, 0.31, 0.01, 0.11, 0.0, 0.05, 0.03, 0.04, 0.0, 0.01, 0.11, 0.01, 0.0, 0.0, 0.01, 0.01, 0.01, 0.01, 0.0, 0.0, 0.0, 0.0, 0.09, 0.0, 0.08, 0.01, 0.01, 0.0, 0.0, 0.0, 0.0, 0.0, 0.07, 0.08, 0.04, 0.04, 0.07, 0.0, 0.01, 0.06, 0.0], "other_optical_frequencies_cm-1": [109, 113, 120, 140, 146, 148, 163, 176, 182, 182, 185, 189, 202, 206, 211, 212, 230, 230, 232, 245, 247, 247, 253, 255, 256, 263, 269, 270, 276, 278, 278, 282, 287, 288, 289, 291, 299, 300, 319, 320, 321, 321, 326, 334, 334, 336, 337, 341, 346, 352, 356, 358, 364, 365, 366, 371, 372, 372, 374, 375, 377, 379, 381, 386, 387, 390, 393, 403, 405, 410, 410, 413, 416, 416, 422, 422, 436, 442, 442, 444, 455, 456, 460, 488, 498, 506, 510, 517, 518, 569, 574, 586, 587, 589, 599, 601, 609, 672, 687, 689, 690, 693, 697, 700, 726, 748, 773, 774, 778, 782, 789, 905, 916, 916, 921, 922, 937, 938, 1174, 1195, 1202, 1215, 1216, 1258, 1271, 1272, 1273, 1286, 1287, 1304, 1305, 1313, 1318], "highest_polar_longitudinal_frequency_cm-1": 1423}, "structure": {"cell": {"a": 10.046, "b": 14.822, "c": 4.528}, "sites": [["Mg", "4c", 0.0808, 0.25, 0.0027], ["Mg", "8d", 0.1312, 0.0571, 0.4996], ["Mg", "8d", 0.1515, 0.6487, 0.4891], ["B", "4c", 0.2223, 0.25, 0.4538], ["B", "8d", 0.0743, 0.576, 0.0354], ["O", "4c", 0.2537, 0.25, 0.7486], ["O", "8d", 0.0079, 0.1352, 0.8112], ["O", "8d", 0.0542, 0.5546, 0.7431], ["O", "8d", 0.1845, 0.5455, 0.194], ["O", "8d", 0.2007, 0.171, 0.2975], ["F", "4c", 0.4427, 0.25, 0.1849]], "relaxed_in": "r²SCAN", "starting_structure": "a calculated one from the Materials Project"}, "ground_state": {"method": "r²SCAN", "program": "dft", "energy_above_hull_meV_per_atom": 0, "magnetic_order": "none"}, "notes_on_the_results": {"notes": ["Of the 4.22 that the ions add to the mean permittivity, 0.52 comes from the vibration at 330 cm⁻¹ (kinetic energy 53% O and 41% Mg). The lowest vibration that adds 0.1 or more is at 225 cm⁻¹ (39% Mg, 35% F and 22% O), and adds 0.11. The polar vibrations' mean frequency, weighted by what each adds and taken over inverse squares, is 356 cm⁻¹. That leaves out those under 170 cm⁻¹, which together add only 0.07.", "The lowest optical vibration's kinetic energy is 44% O, 36% Mg, 10% F and 10% B, and the highest one's 76% B and 23% O.", "The structure's symmetry forbids piezoelectricity."]}, "run_times": {"this_property": ["r²SCAN DFPT Γ-point phonons, permittivity and Born charges with their ground state (72 atoms, 16 k-points, further k-points of its own for the field's response): 5.1 min on 16 vCPUs (AMD EPYC)."]}}